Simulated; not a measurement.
{"formula": "Mg2SiO4", "space_group": "Pnma", "property": "relaxed structure and ground state", "method": {"name": "vdW-DF2", "program": "VASP 6.6.1", "in_general": "The crystal is relaxed with density functional theory in VASP, a plane-wave PAW code, using vdW-DF2, a nonlocal van der Waals functional, with spin. DFT starts from a learned potential's guess (PET-MAD or PET-OMat) where that lies near the starting structure, and from the starting structure too where the guess goes far. A few collinear magnetic orders are tried wherever a moment survives, and the relaxation keeps the starting symmetry unless such an order lowers it. All this is at 0 K, for perfectly ordered crystals, without zero-point energy, spin–orbit coupling or a Hubbard U. VASP gives the energies, forces and stresses, and our own optimiser moves the atoms and the cell, with the stress corrected for the finite cutoff."}, "values": {"volume_Å3_per_atom": 10.92, "density_g_per_cm3": 3.06, "formation_energy_eV_per_atom": -3.108, "band_gap_eV": 4.61, "least_direct_gap_eV": 4.61, "magnetic_order": "none"}, "structure": {"cell": {"a": 10.389, "b": 6.083, "c": 4.84}, "sites": [["Mg", "4a", 0, 0, 0], ["Mg", "4c", 0.2216, 0.25, 0.4912], ["Si", "4c", 0.4056, 0.25, 0.9272], ["O", "4c", 0.0523, 0.25, 0.7222], ["O", "4c", 0.4083, 0.25, 0.2656], ["O", "8d", 0.1628, 0.5332, 0.2777]], "relaxed_in": "vdW-DF2", "starting_structure": "a measured one from the Crystallography Open Database", "before_relaxation": {"space_group": "Pnma", "cell": {"a": 10.201, "b": 5.983, "c": 4.755}, "sites": [["Mg", "4a", 0, 0, 0], ["Mg", "4c", 0.2227, 0.25, 0.4915], ["Si", "4c", 0.406, 0.25, 0.9264], ["O", "4c", 0.0531, 0.25, 0.7211], ["O", "4c", 0.4084, 0.25, 0.2653], ["O", "8d", 0.1627, 0.5332, 0.2778]]}}, "measured": ["Measured at an unlisted temperature: a = 10.201 Å, b = 5.983 Å and c = 4.755 Å (Yamazaki and Toraya, Journal of Applied Crystallography, 1999; COD 9014297). The relaxed volume is 5.4% larger. In the measured cell, the relaxed fractional coordinates put every atom within 0.02 Å of its measured place."], "notes_on_the_results": {"notes": ["Relaxed Mg₂SiO₄: space group Pnma, 28 atoms in the primitive cell, 10.92 Å³ per atom, 3.06 g/cm³", "Neighbours: Mg1 has 6 O (2 at 2.10, 2 at 2.12 and 2 at 2.17 Å) [MgO₆ octahedron, angles 75 to 105°]. Mg2 has 6 O at 2.08 to 2.26 Å [MgO₆ octahedron, angles 71 to 110°]. Si has 4 O (1 at 1.64, 2 at 1.66 and 1 at 1.69 Å) [SiO₄ tetrahedron, angles 102 to 116°]. O1 has 1 Si at 1.69 Å and 3 Mg (1 at 2.08 and 2 at 2.10 Å). O2 has 1 Si at 1.64 Å and 3 Mg (2 at 2.12 and 1 at 2.23 Å). O3 has 1 Si at 1.66 Å and 3 Mg (1 at 2.10, 1 at 2.17 and 1 at 2.26 Å). The shortest Mg–Si distance is 2.75 Å, Mg–Mg 3.04 Å and Si–Si 3.69 Å.", "Formation energy: −3.108 eV per atom, from hcp Mg (space group P6_3/mmc), Si (space group Fd-3m) and O₂ molecules.", "Magnetism: no moments survive from a start with parallel spins.", "Band gap (vdW-DF2): 4.61 eV, direct, at Γ."]}, "run_times": {"this_calculation": ["VASP, vdW-DF2 single point, 2 runs (28 atoms): 69 s (18 k-points, spin-polarised, light settings) and 2.9 min (90 k-points) on 32 vCPUs (AMD EPYC).", "The learned potential PET-OMat, finite-difference Hessian to precondition DFT's relaxation (28 atoms): 12 s on 4 vCPUs (AMD EPYC).", "VASP, vdW-DF2 relaxation (28 atoms, 18 k-points, 4 steps): 3.6 min on 32 vCPUs (AMD EPYC).", "VASP, vdW-DF2 single point with band energies (28 atoms, 36 k-points, bands at 76 k-points): 4.6 min on 32 vCPUs (Intel Xeon).", "Together these used 6.5 vCPU-hours."]}}